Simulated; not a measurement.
{"formula": "NaNO2", "space_group": "Imm2", "property": "relaxed structure and ground state", "method": {"name": "PBE0", "program": "dft", "in_general": "The crystal is relaxed with density functional theory in a plane-wave PAW code, using PBE0, a hybrid functional with a quarter of exact exchange, with spin. DFT starts from a learned potential's guess (PET-MAD or PET-OMat) where that lies near the starting structure, and from the starting structure too where the guess goes far. A few collinear magnetic orders are tried wherever a moment survives, and the relaxation keeps the starting symmetry unless such an order lowers it. All this is at 0 K, for perfectly ordered crystals, without zero-point energy, spin–orbit coupling, a Hubbard U or long-range dispersion forces. Here r²SCAN relaxes each crystal first and searches its magnetic orders. PBE0 then relaxes it again on a coarser k-mesh, and its energy is corrected to the usual mesh by the change that r²SCAN shows between the two. In HSE06, where we tested it, that leaves an error of about 2 meV per atom in an insulator, and up to 20 in a metal. Where both functionals give a crystal no moments and a gap of over 0.15 eV, and r²SCAN shows that the coarser mesh displaces its structure, that is corrected in the same way."}, "structure": {"cell": {"a": 3.592, "b": 5.401, "c": 5.566}, "sites": [["Na", "2a", 0, 0, 0], ["N", "2a", 0, 0, 0.4642], ["O", "4d", 0, 0.1939, 0.5846]], "relaxed_in": "PBE0", "starting_structure": "a measured one from the Crystallography Open Database", "before_relaxation": {"space_group": "Imm2", "cell": {"a": 3.502, "b": 5.379, "c": 5.521}, "sites": [["Na", "2a", 0, 0, 0], ["N", "2a", 0, 0, 0.4656], ["O", "4d", 0, 0.1965, 0.5883]]}}, "values": {"volume_Å3_per_atom": 13.5, "density_g_per_cm3": 2.12, "formation_energy_eV_per_atom": -0.858, "band_gap_eV": 5.31, "least_direct_gap_eV": 5.5, "magnetic_order": "none"}, "measured": ["Measured at 30 K: a = 3.502 Å, b = 5.379 Å and c = 5.521 Å (Gohda et al., Acta Crystallographica B, 2000; COD 2101996). The relaxed volume is 3.8% larger. In the measured cell, the relaxed fractional coordinates put every atom within 0.02 Å of its measured place."], "notes_on_the_results": {"notes": ["Relaxed NaNO₂: space group Imm2, 4 atoms in the primitive cell, 13.50 Å³ per atom, 2.12 g/cm³", "Neighbours: Na has 6 O (4 at 2.49 and 2 at 2.54 Å) and 1 N at 2.58 Å [1 more N at 2.98 Å]. N has 2 O at 1.24 Å (115° apart) and 1 Na at 2.58 Å. O has 1 N at 1.24 Å and 3 Na (2 at 2.49 and 1 at 2.54 Å). The shortest Na–Na distance is 3.59 Å.", "Formation energy: −0.858 eV per atom, from bcc Na (space group Im-3m), N₂ molecules and O₂ molecules.", "Magnetism: no moments.", "r²SCAN had relaxed the crystal to 12.96 Å³ per atom.", "Band gap (PBE0): 5.31 eV, indirect, from the zone-boundary point k = (0.5, 0.5, 0) to a point near k = (0.43, 0, 0). The least direct gap is 5.50 eV, at a point near k = (0.47, 0, 0). The nitrite ion also absorbs light near 3.5 eV, by an excitation within the ion, which a band gap leaves out (in water at 354 nm: Holliman et al., 2017, Sci. Rep. 7, 11105). On this structure r²SCAN's gap is 2.97 eV, from the zone-boundary point k = (0.5, 0.5, 0.5) to a point near k = (0.43, 0, 0), and its least direct gap is 3.14 eV. Here k is in the reciprocal axes of the conventional cell."]}, "run_times": {"this_calculation": ["The learned potential PET-MAD, first guess at the structure, which DFT may not use (4 atoms): 13 s on 4 vCPUs (Intel Xeon).", "r²SCAN single point, 4 runs (4 atoms): from 2 s (144 k-points) to 10 s (180 k-points, spin-polarised) on 4 vCPUs, summing to 22 s.", "r²SCAN relaxation (4 atoms, 180 k-points, 5 steps): 9 s on 4 vCPUs (AMD EPYC).", "PBE0 relaxation (4 atoms, 144 k-points, 6 steps): 50 s on 16 vCPUs (Intel Xeon).", "r²SCAN single point with band energies, 3 runs (4 atoms, 192 k-points): from 2 s (bands at 22 k-points) to 4 s (bands at 196 k-points) on 4 vCPUs (AMD EPYC), summing to 8 s.", "PBE0 single point with band energies (4 atoms, 192 k-points, bands at 4 k-points): 19 s on 16 vCPUs (AMD EPYC).", "Together these used 22 vCPU-minutes."]}}